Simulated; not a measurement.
{"formula": "C8H24Cl2N2O", "space_group": "C2/c", "property": "electric field gradients and quadrupole couplings", "method": {"name": "r²SCAN+rVV10", "program": "dft", "known_error": "In our tests on 74 crystals, 83 quadrupole couplings of various elements lay typically 10% from the measured ones, and within 25% four times in five, though small ones can be far off."}, "notes": ["The gradients are for atoms at rest. Vzz is the tensor's principal value of largest size. A coupling is the size of eQVzz/h, for the isotope's tabulated quadrupole moment Q (Stone, IAEA, INDC(NDS)-0833, 2021). A site's number counts its element's sites in the structure's order.", "Our tests had no ²H, and no ¹⁴N in a molecule. Where water or a CH₃, NH₃ or NH₄ group turns, a measured coupling is an average, and can be far smaller.", "The remaining notes are on the crystal's structure and ground state.", "In a crystal of molecules, the gap in r²SCAN+rVV10 was typically 35 to 45% narrower than by G₀W₀ in our tests."], "caution": "Some of these results are doubtful; see the notes after them.", "structure": {"cell": {"a": 23.575, "b": 4.94, "c": 10.844, "beta": 101.74}, "sites": [["C", "8f", 0.1297, 0.1746, 0.193], ["C", "8f", 0.1529, 0.0815, 0.7624], ["C", "8f", 0.2046, 0.0247, 0.8685], ["C", "8f", 0.2273, 0.2794, 0.941], ["H", "8f", 0.0218, 0.3252, 0.8131], ["H", "8f", 0.0425, 0.0723, 0.1785], ["H", "8f", 0.0544, 0.306, 0.0719], ["H", "8f", 0.0687, -0.0225, 0.055], ["H", "8f", 0.1186, 0.1726, 0.8035], ["H", "8f", 0.1277, 0.3374, 0.2596], ["H", "8f", 0.156, 0.2402, 0.1264], ["H", "8f", 0.1639, 0.2298, 0.6959], ["H", "8f", 0.1911, 0.1214, 0.4331], ["H", "8f", 0.1907, 0.3894, 0.966], ["H", "8f", 0.2396, 0.0727, 0.3318], ["H", "8f", 0.2455, 0.4171, 0.8797], ["O", "4e", 0, 0.7979, 0.25], ["N", "8f", 0.0697, 0.1326, 0.1204], ["Cl", "8f", 0.0673, 0.3637, 0.4381]], "relaxed_in": "r²SCAN+rVV10", "starting_structure": "a measured one from the Crystallography Open Database"}, "values": {"sites": {"C1": {"Vzz_1e21_V_per_m2": 3.78, "asymmetry": 0.22}, "C2": {"Vzz_1e21_V_per_m2": 0.62, "asymmetry": 0.88}, "C3": {"Vzz_1e21_V_per_m2": -0.46, "asymmetry": 0.61}, "C4": {"Vzz_1e21_V_per_m2": -0.38, "asymmetry": 0.13}, "H1": {"Vzz_1e21_V_per_m2": 3.61, "asymmetry": 0.12, "isotope": "2H", "quadrupole_coupling_size_MHz": 0.25, "highest_NQR_line_MHz": 0.195}, "H2": {"Vzz_1e21_V_per_m2": 2.78, "asymmetry": 0.05, "isotope": "2H", "quadrupole_coupling_size_MHz": 0.192, "highest_NQR_line_MHz": 0.147}, "H3": {"Vzz_1e21_V_per_m2": 2.82, "asymmetry": 0.04, "isotope": "2H", "quadrupole_coupling_size_MHz": 0.195, "highest_NQR_line_MHz": 0.148}, "H4": {"Vzz_1e21_V_per_m2": 2.53, "asymmetry": 0.03, "isotope": "2H", "quadrupole_coupling_size_MHz": 0.175, "highest_NQR_line_MHz": 0.133}, "H5": {"Vzz_1e21_V_per_m2": 2.67, "asymmetry": 0.04, "isotope": "2H", "quadrupole_coupling_size_MHz": 0.184, "highest_NQR_line_MHz": 0.14}, "H6": {"Vzz_1e21_V_per_m2": 2.66, "asymmetry": 0.08, "isotope": "2H", "quadrupole_coupling_size_MHz": 0.184, "highest_NQR_line_MHz": 0.142}, "H7": {"Vzz_1e21_V_per_m2": 2.73, "asymmetry": 0.07, "isotope": "2H", "quadrupole_coupling_size_MHz": 0.189, "highest_NQR_line_MHz": 0.145}, "H8": {"Vzz_1e21_V_per_m2": 2.71, "asymmetry": 0.03, "isotope": "2H", "quadrupole_coupling_size_MHz": 0.187, "highest_NQR_line_MHz": 0.142}, "H9": {"Vzz_1e21_V_per_m2": 2.68, "asymmetry": 0.03, "isotope": "2H", "quadrupole_coupling_size_MHz": 0.185, "highest_NQR_line_MHz": 0.14}, "H10": {"Vzz_1e21_V_per_m2": 2.64, "asymmetry": 0.02, "isotope": "2H", "quadrupole_coupling_size_MHz": 0.183, "highest_NQR_line_MHz": 0.138}, "H11": {"Vzz_1e21_V_per_m2": 2.71, "asymmetry": 0.03, "isotope": "2H", "quadrupole_coupling_size_MHz": 0.187, "highest_NQR_line_MHz": 0.142}, "H12": {"Vzz_1e21_V_per_m2": 2.72, "asymmetry": 0.02, "isotope": "2H", "quadrupole_coupling_size_MHz": 0.188, "highest_NQR_line_MHz": 0.142}, "O": {"Vzz_1e21_V_per_m2": -13.9, "asymmetry": 0.76, "isotope": "17O", "quadrupole_coupling_size_MHz": 8.62, "highest_NQR_line_MHz": 2.37}, "N": {"Vzz_1e21_V_per_m2": 2.02, "asymmetry": 0.14, "isotope": "14N", "quadrupole_coupling_size_MHz": 1.0, "highest_NQR_line_MHz": 0.785}, "Cl": {"Vzz_1e21_V_per_m2": 3.31, "asymmetry": 0.5, "Vzz_axis": "at 15° to the line to its nearest atom, an H", "isotope": "35Cl", "quadrupole_coupling_size_MHz": 6.54, "highest_NQR_line_MHz": 3.4}}}, "ground_state": {"method": "r²SCAN+rVV10", "program": "dft", "energy_above_hull_meV_per_atom": 53, "magnetic_order": "none"}, "notes_on_the_results": {"notes": ["By Löwdin's projections, Cl's p orbital along the axis of Vzz holds 1.84 electrons, and the two across it 1.93 each on average. These counts move charge from anions to cations, so they compare only between sites with like neighbours, and to about 0.03 electron. In our tests an imbalance of under 0.2 electron followed the gradient poorly.", "Where the asymmetry is near 1, Vzz's sign and axis say little.", "The remaining notes are on the crystal's structure and ground state.", "Its volume ends 7% smaller than in the measured structure from which it began. The calculation leaves out thermal and zero-point expansion."]}, "run_times": {"this_property": ["r²SCAN+rVV10 single point with electric field gradients (74 atoms, 80 k-points): 25 s on 16 vCPUs (Intel Xeon).", "r²SCAN+rVV10 single point (74 atoms, 80 k-points): 34 s on 16 vCPUs (Intel Xeon).", "Together these used 16 vCPU-minutes."]}}